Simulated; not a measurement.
{"formula": "WCo2Pt", "space_group": "I-4m2", "property": "plasma frequency and Fermi velocity", "method": {"name": "r²SCAN", "program": "The DFT code and BoltzTraP2 26.3.1", "known_error": "In our tests on 28 metals, its plasma frequencies missed the measured ones by 13% in the median and were mostly too high, most of all in the magnets Fe and FeSn, at 1.7 and 2.6 times the measured."}, "notes": ["BoltzTraP2 interpolated the bands from 330 irreducible k-points. The sums over the Fermi surface are at 300 K, without spin–orbit coupling. The plasma frequency is Drude's, unscreened. All electrons are taken to have one mean free path λ, which isn't calculated. Correlations that make electrons heavier are left out.", "These are the figures of the magnetic order that is given, and can change much with that order.", "The remaining notes are on the crystal's structure and ground state.", "r²SCAN puts the magnetic metals Cr, Fe and Co too low in energy beside many of their compounds, so one that has been made can seem unstable, most of all where that element is among its competing phases.", "r²SCAN can give a metal moments that are too large, or that the real one lacks, and can choose the wrong order."], "structure": {"cell": {"a": 3.708, "c": 7.575}, "sites": [["W", "2a", 0, 0, 0], ["Co", "2b", 0, 0, 0.5], ["Co", "2c", 0, 0.5, 0.25], ["Pt", "2d", 0, 0.5, 0.75]], "relaxed_in": "r²SCAN", "starting_structure": "a calculated one from the Alexandria database"}, "values": {"plasma_frequency_eV": 3.71, "rms_fermi_velocity_1e5_m_per_s": 3.62, "resistivity_times_mean_free_path_1e-16_ohm_m2": 14.8, "lowest_plasma_frequency_eV": 3.04, "highest_plasma_frequency_eV": 4.0, "resistivity_times_mean_free_path_along_best_axis_1e-16_ohm_m2": 12.6, "resistivity_times_mean_free_path_along_worst_axis_1e-16_ohm_m2": 22.2, "spin_polarisation_of_current_percent": 0}, "ground_state": {"method": "r²SCAN", "program": "dft", "energy_above_hull_meV_per_atom": 77, "magnetic_order": "ferromagnetic"}, "notes_on_the_results": {"notes": ["The plasma frequency is 4.00 eV in the ab plane and 3.04 along c, with a root mean square of 3.71.", "The resistivity times λ is 12.6 × 10⁻¹⁶ Ω m² in the ab plane and 22.2 along c, with a harmonic mean of 14.8.", "The mean plasma frequency is 2.62 eV for the majority spin and 2.62 eV for the minority spin, which add in squares. In these sums the two spins have 0.35 and 0.17 states per eV and atom, with root-mean-square velocities of 3.12 and 4.47 × 10⁵ m/s. With one relaxation time, the current's spin polarisation is 0%."]}, "run_times": {"this_property": ["r²SCAN single point with band energies, 3 runs (4 atoms, 4,800 k-points, spin-polarised): from 16 s (bands at 153 k-points) to 22 s (bands at 330 k-points) on 16 vCPUs (AMD EPYC), summing to 54 s.", "BoltzTraP2, band interpolation and Boltzmann transport, 2 runs (4 atoms, 9 bands): 10 s (330 irreducible k-points) and 12 s (153 irreducible k-points) on 4 vCPUs (AMD EPYC).", "Together these used 16 vCPU-minutes."]}}